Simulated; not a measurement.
{"formula": "Rb2K2HgSb2", "space_group": "R-3m", "property": "Bader charges", "method": {"name": "r²SCAN+rVV10, with Bader's analysis of the density", "program": "our DFT code", "known_error": "In our tests on over 100 crystals, our DFT code's and VASP's mean charges of an element differed by 0.01 e in the median, and by about 0.3 e at most, in perchlorates, where our DFT code's match a calculation with all the electrons."}, "notes": ["A Bader charge is not an oxidation state: in a salt it's usually smaller, and in an alloy it also counts how the atoms share the space.", "Our own script averages the atoms' charges, and gives any maximum of the density on a bond between two like atoms of a non-metal or metalloid to those atoms.", "The values leave out spin–orbit coupling.", "The remaining notes are on the crystal's structure and ground state.", "Without spin–orbit coupling, a narrow gap in r²SCAN+rVV10 of a compound of Sb, Te, Hg or Tl can be too wide as well as too narrow."], "structure": {"cell": {"a": 6.111, "c": 29.489}, "sites": [["Rb", "6c", 0, 0, 0.3818], ["K", "6c", 0, 0, 0.208], ["Hg", "3a", 0, 0, 0], ["Sb", "6c", 0, 0, 0.0902]], "relaxed_in": "r²SCAN+rVV10", "starting_structure": "a calculated one from the Open Quantum Materials Database"}, "values": {"mean_charges_e": {"Rb": 0.74, "K": 0.76, "Hg": -0.52, "Sb": -1.23}, "mean_basin_volumes_Å3": {"Rb": 35.0, "K": 27.4, "Hg": 44.3, "Sb": 68.0}}, "ground_state": {"method": "r²SCAN+rVV10", "program": "our DFT code", "energy_above_hull_meV_per_atom": 0, "magnetic_order": "none"}, "notes_on_the_results": {"notes": ["The basins leave out 4% of the cell, where the density is under 0.001 electrons per bohr³."]}, "run_times": {"this_property": ["Our DFT code, r²SCAN+rVV10 single point with Bader charges (7 atoms, 108 k-points): 30 s on 4 vCPUs (Intel Xeon)."]}}